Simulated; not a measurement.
{"formula": "Pt2B", "space_group": "P6_3/mmc", "property": "relaxed structure and ground state", "method": {"name": "rev-vdW-DF2", "program": "VASP 6.6.1", "in_general": "The crystal is relaxed with density functional theory in VASP, a plane-wave PAW code, using rev-vdW-DF2, a nonlocal van der Waals functional, with spin. DFT starts from a learned potential's guess (PET-MAD or PET-OMat) where that lies near the starting structure, and from the starting structure too where the guess goes far. A few collinear magnetic orders are tried wherever a moment survives, and the relaxation keeps the starting symmetry unless such an order lowers it. All this is at 0 K, for perfectly ordered crystals, without zero-point energy, spin–orbit coupling or a Hubbard U. VASP gives the energies, forces and stresses, and our own optimiser moves the atoms and the cell, with the stress corrected for the finite cutoff."}, "values": {"volume_Å3_per_atom": 12.84, "density_g_per_cm3": 17.28, "formation_energy_eV_per_atom": -0.17, "band_gap_eV": 0.0, "magnetic_order": "none"}, "structure": {"cell": {"a": 2.928, "c": 10.378}, "sites": [["Pt", "4f", "1/3", "2/3", 0.6154], ["B", "2c", "1/3", "2/3", 0.25]], "relaxed_in": "rev-vdW-DF2", "starting_structure": "a calculated one from the Materials Project", "before_relaxation": {"space_group": "P6_3/mmc", "cell": {"a": 2.928, "c": 10.357}, "sites": [["Pt", "4f", "1/3", "2/3", 0.6162], ["B", "2c", "1/3", "2/3", 0.25]]}}, "notes_on_the_results": {"notes": ["Relaxed Pt₂B: space group P6_3/mmc, 6 atoms in the primitive cell, 12.84 Å³ per atom, 17.28 g/cm³", "Neighbours: Pt has 3 B at 2.19 Å and 10 Pt (1 at 2.79 and 9 at 2.93 Å). B has 6 Pt at 2.19 Å [BPt₆ trigonal prism].", "Formation energy: −0.170 eV per atom, from fcc Pt (space group Fm-3m) and α-rhombohedral B (space group R-3m).", "Magnetism: no moments. No lower state came from starting with parallel spins.", "Band gap (rev-vdW-DF2): none, so it is a metal. The density of states at the Fermi level, averaged over about 0.1 eV, is 0.65 per eV per atom."], "on_the_method": {"caveats": ["This is the hexagonal structure that was first published. A later study finds Pt₂B to be monoclinic."]}}, "run_times": {"this_calculation": ["VASP, rev-vdW-DF2 single point, 4 runs (6 atoms): from 16 s (72 k-points, spin-polarised, light settings) to 43 s (784 k-points) on 16 vCPUs, summing to 1.8 min.", "The learned potential PET-OMat, finite-difference Hessian to precondition DFT's relaxation, 2 runs (6 atoms): 8 to 10 s each on 4 vCPUs (AMD EPYC).", "VASP, rev-vdW-DF2 relaxation, 2 runs (6 atoms, 4 steps): 60 s (300 k-points) and 2.6 min (784 k-points) on 16 vCPUs.", "VASP, rev-vdW-DF2 single point with band energies (6 atoms, 676 k-points, bands at 125 k-points): 57 s on 16 vCPUs (Intel Xeon).", "Together these used 1.7 vCPU-hours."]}}